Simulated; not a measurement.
{"formula": "Mn3O2F6", "space_group": "Pc", "property": "magnetic ground state among collinear orders", "method": {"name": "r²SCAN+U (U = 1.7 eV on Mn)", "program": "dft", "known_error": "On oxides and halides with a U in our tests, it told rightly whether a magnet has a net moment or is an antiferromagnet in 158 of 184, missed measured ordered moments by 0.3 μB on average, and gave an order to 10 of 11 that really have none. Its competing phases and elements may have used any of our builds. Put on one zero, their energies agreed within 0.13 meV per atom in nine of ten, but about one magnetic run in fifty ended in another state."}, "notes": ["The moments are spins alone, and a site's is that within a sphere whose radius is about 0.4 of its atom's shortest bond.", "A label such as Mn1 counts that element's sites, in the structure's order."], "caution": "Some of these results are doubtful; see the notes after them.", "structure": {"cell": {"a": 5.407, "b": 4.701, "c": 9.869, "beta": 95.06}, "sites": [["Mn", "2a", 0, 0.2232, 0], ["Mn", "2a", 0.227, 0.2334, 0.7448], ["Mn", "2a", 0.4786, 0.2733, 0.4905], ["O", "2a", 0.2098, 0.0679, 0.5664], ["O", "2a", 0.2505, 0.408, 0.9173], ["F", "2a", 0.0424, 0.4159, 0.1604], ["F", "2a", 0.4394, 0.0976, 0.3254], ["F", "2a", 0.5147, 0.4213, 0.6652], ["F", "2a", 0.73, 0.0268, 0.0593], ["F", "2a", 0.7641, 0.4907, 0.437], ["F", "2a", 0.9481, 0.0529, 0.829]], "relaxed_in": "r²SCAN+U (U = 1.7 eV on Mn)", "starting_structure": "a calculated one from the Materials Project"}, "values": {"magnetic_order": "ferromagnetic", "kind_of_order_is_decided_in_this_method": false, "net_moment_μB_per_formula_unit": 11.0, "magnetisation_T": 1.03, "site_moments_μB": {"Mn1": 2.74, "Mn2": 3.43, "Mn3": 3.19, "O1": -0.06, "O2": -0.07, "F4": 0.05}, "list_of_orders": [{"order": "parallel spins", "energy_meV_per_magnetic_atom": 0}, {"order": "spins opposed in none of the Mn1–Mn2 pairs at 2.90 Å, all of the Mn2–Mn3 pairs at 2.96 Å, all of the Mn1–Mn2 pairs at 3.38 Å, none of the Mn1–Mn3 pairs at 3.49 Å, none of the Mn2–Mn3 pairs at 3.58 Å, all of the Mn1–Mn2 pairs at 3.65 Å and none of the Mn1–Mn3 pairs at 3.65 Å", "energy_meV_per_magnetic_atom": 8.4}, {"order": "spins opposed in none of the Mn1–Mn2 pairs at 2.90 Å, none of the Mn2–Mn3 pairs at 2.96 Å, none of the Mn1–Mn2 pairs at 3.38 Å, none of the Mn1–Mn3 pairs at 3.49 Å, none of the Mn2–Mn3 pairs at 3.58 Å, none of the Mn1–Mn2 pairs at 3.65 Å and all of the Mn1–Mn3 pairs at 3.65 Å", "energy_meV_per_magnetic_atom": 9.9}, {"order": "spins opposed in none of the Mn1–Mn2 pairs at 2.90 Å, all of the Mn2–Mn3 pairs at 2.96 Å, none of the Mn1–Mn2 pairs at 3.38 Å, all of the Mn1–Mn3 pairs at 3.49 Å, all of the Mn2–Mn3 pairs at 3.58 Å, all of the Mn1–Mn2 pairs at 3.65 Å and none of the Mn1–Mn3 pairs at 3.65 Å", "energy_meV_per_magnetic_atom": 16.5}]}, "ground_state": {"method": "r²SCAN+U", "program": "dft", "energy_above_hull_meV_per_atom": 63}, "notes_on_the_results": {"notes": ["By their coarse meshes of k-points, the list's energies can be several meV off.", "The pairs that F bridges at over 140° are Mn–F–Mn at 3.65 Å (140°) and 3.68 Å (143°).", "This is the lowest state found from 33 collinear starts. The list's distances and energies, per Mn, are from rougher runs with fewer k-points, on the structure relaxed from parallel spins. The list leaves out further states, from +10.7 up.", "The electrons with a U may settle in several states, and this is the lowest that a search found in this cell.", "It is a half-metal, with its gap in the minority spin.", "The crystal comes out as a metal with its U, which suits insulators: a U favours moments, and an order of charges or orbitals that would open a gap can be missed."]}}